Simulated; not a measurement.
{"formula": "Sc2CoSi2", "space_group": "C2/m", "property": "orbital make-up of the electronic states", "method": {"name": "r²SCAN, with Löwdin's projections of the states", "program": "our DFT code", "known_error": "In our tests on 61 crystals, our DFT code and VASP agreed within 0.05 eV on a centre and 1 point on a share nine times in ten, but another choice of orbitals often changes a share by 10 to 60% of itself, and typically moves a centre by 0.1 eV, or by 0.3 for an early metal's d and 0.7 for a metal's p."}, "notes": ["Our DFT code projects the states on free atoms' orbitals, made orthogonal by Löwdin's method, and our own script averages over energy, so counts and shares are approximate.", "A shell's centre is the mean energy of the middle 80% of its filled states, over all its element's atoms, and its marks are the means around their 10% and 90% points. Its count includes its share of the bonds, so a formally empty shell has one too.", "Energies are from the Fermi level, and states are counted down to −12 eV, or −17 for Sc 3d and Si 3p. A shell may have gaps between its marks, so its centre is a mean and needn't be a level. Weight in a distant band can pull a mark far out, and the centre too.", "Densities of states are of both spins, and are converged to about 5%, except beside narrow peaks and in dips. Those at the Fermi level are averaged over about 0.1 eV, so beside a steep edge they take in its tail.", "The rest of the states lies in shells that aren't named, such as most elements' outer s, or in no orbital, as between the atoms. Most metals' empty p shells aren't projected on, so their neighbours' counts and shares take in part of that weight.", "The d shell of Sc is wide enough to take in part of the neighbours' states, so its weight in the filled states and at the Fermi level can be too high.", "The remaining notes are on the crystal's structure and ground state.", "r²SCAN puts the magnetic metals Cr, Fe and Co too low in energy beside many of their compounds, so one that has been made can seem unstable, most of all where that element is among its competing phases.", "r²SCAN can give a metal moments that are too large, or that the real one lacks, and can choose the wrong order."], "caution": "The crystal's structure or ground state is in some doubt; see the notes after the results.", "values": {"filled_shells": {"Sc 3d": {"electrons_per_atom": 1.9, "centre_eV": -2.0, "lower_mark_eV": -6.1, "upper_mark_eV": -0.3}, "Co 3d": {"electrons_per_atom": 8.0, "centre_eV": -2.0, "lower_mark_eV": -3.6, "upper_mark_eV": -0.7}, "Si 3p": {"electrons_per_atom": 3.2, "centre_eV": -3.19, "lower_mark_eV": -6.0, "upper_mark_eV": -1.1}}, "states_at_the_fermi_level_per_eV_per_atom": 0.54, "mean_states_per_eV_per_atom_in_ranges_from_the_fermi_level": {"−1.5 to 0 eV": 0.78, "−0.3 to 0 eV": 0.65, "0 to 0.3 eV": 0.44, "0 to 1.5 eV": 0.58}, "shares_at_the_fermi_level_percent": {"Sc 3d": 53, "Co 3d": 26, "Si 3p": 13, "the rest": 8}, "states_at_the_fermi_level_per_eV_per_atom_of_its_element": {"Sc 3d": 0.72, "Co 3d": 0.72, "Si 3p": 0.18}}, "structure": {"cell": {"a": 9.813, "b": 3.959, "c": 9.433, "beta": 118.87}, "sites": [["Sc", "4i", 0.0011, 0, 0.3285], ["Sc", "4i", 0.1853, 0, 0.1038], ["Co", "4i", 0.2733, 0, 0.6259], ["Si", "4i", 0.3541, 0, 0.4321], ["Si", "4i", 0.4908, 0, 0.1255]], "relaxed_in": "r²SCAN", "starting_structure": "a calculated one from the Materials Project"}, "ground_state": {"method": "r²SCAN", "program": "our DFT code", "energy_above_hull_meV_per_atom": 3, "magnetic_order": "ferrimagnetic", "kind_of_order_is_decided_in_this_method": false}, "notes_on_the_results": {"notes": ["Within 1.5 eV of the Fermi level the density of states, per eV and atom and averaged over about 0.1 eV, is highest (1.23) at −1.40 eV. Within 1.5 eV of the Fermi level it is lowest (0.43) at +0.20 eV.", "The remaining notes are on the crystal's structure and ground state.", "The magnetic order is undecided, since the lowest states are too close to rank with confidence."]}, "run_times": {"this_property": ["Our DFT code, r²SCAN single point with density of states (10 atoms, 10×10×10 k-mesh, 18×18×18 k-mesh for the density of states, spin-polarised): 2.4 min on 16 vCPUs (AMD EPYC)."]}}